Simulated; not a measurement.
{"series": "Interstitial Ni at the dislocations of BP", "what_changes": "the dislocation", "about": "These values are gathered from the members' own records, and the series may have further members that aren't given here. A pair of members is compared in the methods that have both. The methods disagree on it if two put it in opposite orders, each by more than any stated margin, and it's otherwise too close to tell if one is within that margin. Signs are counted likewise. A percentage is null where the mean size is within the margin. Agreement between methods doesn't show that they're right.", "quantities": [{"quantity": "the binding energy at the best place found, with the Fermi level at mid-gap unless a note says otherwise, in eV (positive for attraction)", "methods_and_checks": ["Plane-wave PAW DFT, on periodic arrays of dislocations 1 to 4 nm apart. r²SCAN relaxed the structures, and the other methods are single points. This kind of calculation missed its small check against measurements. In Si, r²SCAN binds neutral O 44% and neutral B 90% more strongly than measured, and neutral Au 53% more weakly, though measurements average over sites. A weaker check of sites, mostly against images of nitride alloys, passed with 9 of 10: in eight cases in GaN, AlN and diamond (four from one experiment) r²SCAN puts the solute on the observed side of the core, as its size alone would, and in GaN it picks the dislocation that gathers more Al, but not the one that gathers more Mg. Binding energies in other hosts, and the charge levels, are unchecked."], "members": [{"member": "30° Shockley partial (B core)", "r²SCAN": 1.08, "HSE06": 1.08, "dielectric-dependent r²SCAN hybrid": 1.11}, {"member": "30° Shockley partial (P core)", "r²SCAN": 0.93, "HSE06": 0.94, "dielectric-dependent r²SCAN hybrid": 0.97}], "agreement": {"margin": 0.03, "all methods": {"on_each_member's_sign": {"agree": 2, "disagree": 0}, "on_each_pair's_order": {"agree": 1, "disagree": 0}}, "HSE06 against r²SCAN": {"on_each_member's_sign": {"agree": 2, "disagree": 0}, "on_each_pair's_order": {"agree": 1, "disagree": 0}, "mean_difference": 0.005, "mean_absolute_difference_as_percent_of_the_mean_size": 0.5, "mean_absolute_difference_in_changes_between_members_as_percent_of_their_mean_size": 6.7}, "dielectric-dependent r²SCAN hybrid against r²SCAN": {"on_each_member's_sign": {"agree": 2, "disagree": 0}, "on_each_pair's_order": {"agree": 1, "disagree": 0}, "mean_difference": 0.035, "mean_absolute_difference_as_percent_of_the_mean_size": 3.5, "mean_absolute_difference_in_changes_between_members_as_percent_of_their_mean_size": 6.7}}}]}